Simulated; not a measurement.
{"material": "MoSi₂ on InGaP₂(110)", "family": "semiconductors under one contact", "design": {"semiconductor": "InGaP2", "face": "(110)", "contact": "MoSi2"}, "name": "MoSi₂ on InGaP₂(110)", "semiconductor": "InGaP2", "semiconductor_face": "(110)", "contact": "MoSi2", "contact_structure": "MoSi₂ type", "contact_space_group": "I4/mmm", "spin": "none, so any magnetic order is left out", "terminating_element": null, "segregated_element": null, "method": "Periodic cells of alternating semiconductor and contact, each with two interfaces and its own orientation of the contact, which takes the strain. The learned potential PET-MAD chose each cell's endings and arrangement. Our DFT code then relaxed all but the semiconductor's middle in r²SCAN (PAW, 480 eV). A barrier joins r²SCAN's Fermi level to the bulk's HSE06 band edges through the electrostatic potential in that middle, with spin–orbit coupling in the valence edge. It and the interface energy are means of the cell's two interfaces. The interface energy is against the bulk semiconductor and the strained contact, whose strain energy is the learned potential's, at the chemical potentials given, which are in the middle of any range that is left free, and against the pure element for any added atoms. That with no reservoir has each cell at the potentials that favour it least, of those that the two crystals allow with the difference between the two mixed elements held as given. A relaxation has settled once its forces are under 0.12 eV/Å and the next step promises under 0.03 eV, or once they are under 0.35 eV/Å and two steps have gained under 0.03 eV.", "check_against_measurements": {"summary": "The calculated electron barriers were compared with 84 published values, for cleanly laid metals and a few silicides on 16 semiconductors, and their difference between two semiconductors under one contact was 0.42 eV off (root mean square), or 0.38 eV without two partly finished cases. Diamond, SiC, GaN and ZnO were then set aside, as their barriers had been 0.6 to 1.2 eV off in separate checks of changing the contact, and on the other eleven it was 0.30 eV off, against 0.58 eV for predicting none, with barriers that were 0.16 eV too low on average, and nearly 0.4 eV on ZnS, ZnTe and CdTe. The difference between two contacts on one III–V crystal was worse than predicting none, and so was that between two nitrides or other such compounds on Si or Ge. On Ge, counting a later comparison, six of the seven contacts that were calculated under 0.35 eV measure 0.49 to 0.60. The ordered alloys, InAs, GaSb, AlSb, AlP, BP, BAs, BeTe, CdSe, the polar faces of CdS, compound contacts on any of these but Si and Ge, hole barriers, interface energies and the effect of changing the face are unchecked.", "properties": {"electron barrier": {"bar": "missed, with an error in a change of 0.42 eV, against a bar of 0.40 and 1.50 for predicting no change, once two partly finished cases are counted", "least_change_taken_as_resolved": "0.45 eV"}}, "failed": {"a barrier's change between two contacts on one III–V crystal": "an error in a change of 0.22 eV, against a bar of 0.40 and 0.17 for predicting no change", "a barrier's change between two nitrides or other such compounds on Si or Ge": "an error in a change of 0.36 eV, against a bar of 0.40 and 0.26 for predicting no change"}}, "notes": ["every interface is clean and at 0 K; the search lets the outer 3 to 4 Å of each crystal mix, which for a reactive metal can take up most or all of the contact, as that may be only 11 Å thick", "the search is short and can miss the lowest arrangement, and the barriers have no image lowering or band bending", "the k-mesh is shifted to leave out the zone's centre, so states at a band's very edge aren't sampled; a negative barrier means that the Fermi level lies in the band, and its size is rough", "VASP supplied the band edges' small steps from the k-mesh to the true extrema, and the spin–orbit shift", "the two mixed elements' chemical potentials differ as the energies of formation of InP and GaP do, or as nearly as the contact allows", "InGaP₂ is an ordered crystal, which stands for the alloy with equal parts"], "electron_barrier_eV": 0.59, "hole_barrier_eV": 1.14, "hse06_band_gap_eV": 1.73, "interface_energy_J_per_m2": 1.71, "interface_energy_with_no_reservoir_J_per_m2": 1.92, "values_are": "means over the cells", "cells_without_a_result": 0, "barrier_standard_error_eV": 0.08, "barrier_standard_error_is": "from the 0.14 eV by which such a contact's cells usually scatter", "chemical_potentials_against_the_elements_eV": {"In": -0.35, "Ga": -0.64, "P": -0.35, "Mo": -0.71, "Si": -0.35}, "cells": [{"contact_face": "(001)", "contact_strains_percent": [2.4, -3.2], "area_angstrom2": 91.5, "formula": "Ga32In28Mo36P62Si54", "electron_barrier_eV": 0.66, "hole_barrier_eV": 1.08, "interface_energy_J_per_m2": 1.66, "k_mesh": [4, 4, 1], "largest_force_eV_per_angstrom": 0.052, "relaxation_settled": true, "thickest_mixed_layer_angstrom": 0.0, "contact_atoms": 90, "contact_atoms_over_3.6_angstrom_from_the_semiconductors": 54, "structure_from_the_learned_potential": {"lattice_angstrom": [[8.004, 5.714, 0.0], [-8.004, 5.714, 0.0], [0.417, 3.481, 43.122]], "species": ["Si", "Si", "Si", "Si", "Si", "Si", "Si", "Si", "Si", "Si", "Si", "Si", "Si", "Si", "Si", "Si", "Si", "Si", "Mo", "Mo", "Mo", "Mo", "Mo", "Mo", "Mo", "Mo", "Mo", "P", "P", "P", "P", "P", "Ga", "Ga", "Ga", "Ga", "In", "In", "In", "In", "P", "P", "P", "P", "P", "P", "Ga", "P", "P", "Ga", "Ga", "Ga", "In", "In", "In", "In", "P", "P", "P", "P", "Ga", "P", "Ga", "P", "Ga", "P", "Ga", "P", "P", "In", "P", "In", "P", "In", "P", "In", "Ga", "P", "Ga", "P", "Ga", "P", "Ga", "P", "P", "In", "P", "In", "P", "In", "P", "In", "Ga", "P", "Ga", "P", "Ga", "P", "Ga", "P", "P", "In", "P", "In", "P", "In", "P", "In", "Ga", "P", "Ga", "P", "Ga", "P", "Ga", "P", "P", "P", "P", "P", "In", "In", "In", "In", "Ga", "Ga", "Ga", "P", "P", "Ga", "P", "P", "P", "P", "P", "P", "In", "In", "In", "In", "Ga", "Ga", "Ga", "Ga", "P", "P", "P", "P", "P", "Mo", "Mo", "Mo", "Mo", "Mo", "Mo", "Mo", "Mo", "Mo", "Si", "Si", "Si", "Si", "Si", "Si", "Si", "Si", "Si", "Si", "Si", "Si", "Si", "Si", "Si", "Si", "Si", "Si", "Mo", "Mo", "Mo", "Mo", "Mo", "Mo", "Mo", "Mo", "Mo", "Si", "Si", "Si", "Si", "Si", "Si", "Si", "Si", "Si", "Si", "Si", "Si", "Si", "Si", "Si", "Si", "Si", "Si", "Mo", "Mo", "Mo", "Mo", "Mo", "Mo", "Mo", "Mo", "Mo"], "cartesian_positions_angstrom": [[0.579, 8.728, -18.319], [3.249, 6.793, -18.317], [1.48, 4.28, -18.312], [-5.647, 5.538, -18.309], [-1.211, 6.163, -18.31], [-2.959, 3.653, -18.309], [-3.867, 8.078, -18.308], [5.921, 4.914, -18.306], [-0.308, 1.736, -18.306], [2.818, 9.03, -17.062], [-1.651, 8.406, -17.052], [1.915, 2.051, -17.048], [5.473, 7.135, -17.035], [1.01, 6.491, -17.034], [3.713, 4.576, -16.956], [-0.739, 3.951, -16.956], [0.134, 10.956, -16.952], [-3.432, 5.862, -16.944], [1.5, 4.276, -15.775], [0.59, 8.664, -15.767], [-2.997, 3.564, -15.764], [-1.188, 6.251, -15.757], [5.922, 4.919, -15.749], [-5.659, 5.536, -15.746], [3.236, 6.857, -15.745], [-3.866, 8.057, -15.725], [-0.297, 1.748, -15.717], [2.758, 9.042, -14.573], [-1.672, 8.414, -14.528], [1.919, 2.035, -14.5], [1.036, 6.45, -14.509], [5.509, 7.147, -14.44], [-0.697, 4.15, -14.232], [3.712, 4.658, -14.227], [0.134, 10.943, -14.212], [-3.426, 5.698, -14.139], [2.144, 8.832, -12.032], [-2.186, 2.609, -11.996], [1.964, 2.694, -11.986], [-1.922, 8.68, -11.975], [0.064, 10.25, -11.918], [-3.793, 4.612, -11.922], [-0.118, 4.102, -11.906], [3.933, 4.293, -11.886], [1.992, 7.038, -10.176], [-1.94, 7.071, -10.026], [-0.023, 5.68, -10.091], [5.951, 6.914, -9.936], [-5.962, 6.975, -9.936], [3.937, 5.672, -9.969], [0.025, 11.444, -9.907], [-3.916, 5.751, -9.903], [2.007, 8.521, -8.06], [-1.984, 2.861, -8.009], [-1.987, 8.59, -7.992], [1.986, 2.866, -7.989], [0.008, 4.434, -8.032], [3.983, 4.392, -7.976], [-3.993, 4.382, -7.978], [0.025, 10.098, -7.966], [-4.002, 5.714, -6.003], [2.001, 7.021, -6.003], [8.004, 5.714, -6.003], [-2.001, 7.021, -6.003], [0.0, 5.714, -6.003], [6.003, 7.021, -6.003], [4.002, 5.714, -6.003], [-6.003, 7.021, -6.003], [-4.002, 4.406, -4.002], [2.001, 8.57, -4.002], [0.0, 10.119, -4.002], [-2.001, 8.57, -4.002], [0.0, 4.406, -4.002], [-2.001, 2.857, -4.002], [4.002, 4.406, -4.002], [2.001, 2.857, -4.002], [-4.002, 5.714, -2.001], [2.001, 7.021, -2.001], [8.004, 5.714, -2.001], [-2.001, 7.021, -2.001], [0.0, 5.714, -2.001], [6.003, 7.021, -2.001], [4.002, 5.714, -2.001], [-6.003, 7.021, -2.001], [-4.002, 4.406, 0.0], [2.001, 8.57, 0.0], [0.0, 10.119, 0.0], [-2.001, 8.57, 0.0], [0.0, 4.406, 0.0], [-2.001, 2.857, 0.0], [4.002, 4.406, 0.0], [2.001, 2.857, 0.0], [-4.002, 5.714, 2.001], [2.001, 7.021, 2.001], [8.004, 5.714, 2.001], [-2.001, 7.021, 2.001], [0.0, 5.714, 2.001], [6.003, 7.021, 2.001], [4.002, 5.714, 2.001], [-6.003, 7.021, 2.001], [-4.002, 4.406, 4.002], [2.001, 8.57, 4.002], [0.0, 10.119, 4.002], [-2.001, 8.57, 4.002], [0.0, 4.406, 4.002], [-2.001, 2.857, 4.002], [4.002, 4.406, 4.002], [2.001, 2.857, 4.002], [-4.002, 5.714, 6.003], [2.001, 7.021, 6.003], [8.004, 5.714, 6.003], [-2.001, 7.021, 6.003], [0.0, 5.714, 6.003], [6.003, 7.021, 6.003], [4.002, 5.714, 6.003], [-6.003, 7.021, 6.003], [0.015, 4.381, 7.964], [4.003, 4.378, 7.976], [-4.03, 4.388, 7.975], [0.0, 10.144, 8.03], [1.977, 8.576, 7.99], [-1.996, 2.872, 7.994], [-1.992, 8.571, 8.011], [1.999, 2.806, 8.06], [4.072, 5.746, 9.902], [0.008, 5.722, 9.909], [-4.083, 5.663, 9.972], [2.025, 6.966, 9.934], [-2.07, 6.907, 9.938], [-0.037, 11.386, 10.091], [6.05, 7.062, 10.024], [-6.026, 7.031, 10.172], [-4.087, 4.278, 11.889], [-0.132, 9.805, 11.906], [4.196, 4.608, 11.922], [0.048, 4.523, 11.919], [-1.938, 2.954, 11.973], [1.947, 8.394, 11.984], [-2.204, 8.317, 11.995], [2.132, 3.112, 12.025], [4.556, 5.681, 14.137], [0.111, 5.212, 14.206], [-4.314, 4.64, 14.221], [-0.717, 9.853, 14.228], [-2.521, 7.136, 14.438], [1.894, 7.735, 14.499], [-6.993, 6.44, 14.503], [-1.698, 2.684, 14.527], [2.732, 3.313, 14.57], [-0.322, 7.449, 15.714], [4.111, 8.044, 15.721], [-4.795, 6.844, 15.742], [2.32, 5.523, 15.745], [-2.106, 4.906, 15.748], [6.792, 6.239, 15.757], [-3.023, 9.266, 15.762], [0.563, 2.938, 15.765], [1.475, 9.978, 15.773], [4.547, 5.847, 16.943], [0.109, 5.229, 16.951], [-0.766, 9.652, 16.954], [-4.317, 4.562, 16.955], [-7.02, 6.478, 17.032], [-2.557, 7.122, 17.032], [1.888, 7.753, 17.046], [-1.678, 2.681, 17.051], [2.792, 3.305, 17.061], [-0.334, 7.438, 18.303], [4.11, 8.066, 18.304], [-2.11, 4.903, 18.304], [-2.986, 9.355, 18.307], [6.766, 6.151, 18.307], [2.331, 5.527, 18.306], [1.452, 9.982, 18.31], [-4.782, 6.782, 18.313], [0.553, 3.002, 18.318], [-2.556, 7.119, 19.618], [-0.776, 9.657, 19.61], [-7.006, 6.484, 19.622], [0.109, 5.216, 19.609], [1.889, 7.752, 19.62], [-4.333, 4.576, 19.608], [2.779, 3.307, 19.623], [4.553, 5.847, 19.609], [-1.672, 2.675, 19.621], [-3.001, 9.34, 20.9], [6.778, 6.166, 20.894], [0.554, 2.993, 20.904], [-0.333, 7.437, 20.899], [1.445, 9.975, 20.896], [-4.779, 6.8, 20.897], [2.333, 5.531, 20.895], [4.113, 8.07, 20.9], [-2.112, 4.898, 20.896], [-2.555, 7.119, 22.224], [-0.78, 9.659, 22.221], [-7.006, 6.484, 22.22], [0.11, 5.216, 22.22], [1.89, 7.754, 22.224], [-4.335, 4.578, 22.217], [2.778, 3.31, 22.226], [4.556, 5.848, 22.219], [-1.669, 2.675, 22.226], [-2.113, 4.898, 23.5], [-0.332, 7.436, 23.509], [1.442, 9.976, 23.496], [0.552, 2.995, 23.512], [2.333, 5.531, 23.499], [4.114, 8.069, 23.51], [-4.781, 6.799, 23.497], [-3.006, 9.34, 23.51], [6.776, 6.166, 23.498]]}, "structure_relaxed_in_r2scan": {"lattice_angstrom": [[8.004, 5.714, 0.0], [-8.004, 5.714, 0.0], [0.421, 3.48, 43.151]], "species": ["Si", "Si", "Si", "Si", "Si", "Si", "Si", "Si", "Si", "Si", "Si", "Si", "Si", "Si", "Si", "Si", "Si", "Si", "Mo", "Mo", "Mo", "Mo", "Mo", "Mo", "Mo", "Mo", "Mo", "P", "P", "P", "P", "P", "Ga", "Ga", "Ga", "Ga", "In", "In", "In", "In", "P", "P", "P", "P", "P", "P", "Ga", "P", "P", "Ga", "Ga", "Ga", "In", "In", "In", "In", "P", "P", "P", "P", "Ga", "P", "Ga", "P", "Ga", "P", "Ga", "P", "P", "In", "P", "In", "P", "In", "P", "In", "Ga", "P", "Ga", "P", "Ga", "P", "Ga", "P", "P", "In", "P", "In", "P", "In", "P", "In", "Ga", "P", "Ga", "P", "Ga", "P", "Ga", "P", "P", "In", "P", "In", "P", "In", "P", "In", "Ga", "P", "Ga", "P", "Ga", "P", "Ga", "P", "P", "P", "P", "P", "In", "In", "In", "In", "Ga", "Ga", "Ga", "P", "P", "Ga", "P", "P", "P", "P", "P", "P", "In", "In", "In", "In", "Ga", "Ga", "Ga", "Ga", "P", "P", "P", "P", "P", "Mo", "Mo", "Mo", "Mo", "Mo", "Mo", "Mo", "Mo", "Mo", "Si", "Si", "Si", "Si", "Si", "Si", "Si", "Si", "Si", "Si", "Si", "Si", "Si", "Si", "Si", "Si", "Si", "Si", "Mo", "Mo", "Mo", "Mo", "Mo", "Mo", "Mo", "Mo", "Mo", "Si", "Si", "Si", "Si", "Si", "Si", "Si", "Si", "Si", "Si", "Si", "Si", "Si", "Si", "Si", "Si", "Si", "Si", "Mo", "Mo", "Mo", "Mo", "Mo", "Mo", "Mo", "Mo", "Mo"], "cartesian_positions_angstrom": [[0.578, 8.719, -18.314], [3.249, 6.8, -18.312], [1.48, 4.284, -18.31], [-5.646, 5.538, -18.315], [-1.201, 6.176, -18.314], [-2.963, 3.641, -18.313], [-3.866, 8.075, -18.31], [5.924, 4.917, -18.31], [-0.309, 1.74, -18.31], [2.817, 9.038, -17.045], [-1.667, 8.423, -17.035], [1.914, 2.044, -17.034], [5.479, 7.134, -17.013], [1.016, 6.489, -16.999], [3.727, 4.551, -16.959], [-0.744, 3.959, -16.956], [0.136, 10.984, -16.954], [-3.43, 5.861, -16.955], [1.518, 4.258, -15.77], [0.596, 8.665, -15.733], [-2.984, 3.562, -15.756], [-1.206, 6.276, -15.754], [5.936, 4.931, -15.759], [-5.672, 5.554, -15.745], [3.232, 6.858, -15.72], [-3.881, 8.022, -15.702], [-0.295, 1.777, -15.694], [2.763, 9.03, -14.586], [-1.736, 8.402, -14.513], [1.91, 2.011, -14.466], [1.028, 6.491, -14.467], [5.582, 7.185, -14.395], [-0.686, 4.214, -14.211], [3.753, 4.621, -14.241], [0.146, 11.054, -14.172], [-3.425, 5.722, -14.106], [2.108, 8.752, -12.071], [-2.221, 2.599, -11.995], [1.948, 2.689, -11.977], [-1.928, 8.664, -11.974], [0.056, 10.254, -11.941], [-3.846, 4.603, -11.941], [-0.141, 4.102, -11.909], [3.925, 4.29, -11.914], [1.986, 7.028, -10.155], [-1.947, 7.057, -10.026], [-0.024, 5.674, -10.09], [5.947, 6.917, -9.935], [-5.967, 6.973, -9.933], [3.936, 5.672, -9.979], [0.023, 11.45, -9.921], [-3.925, 5.745, -9.917], [2.003, 8.522, -8.065], [-1.991, 2.861, -8.01], [-1.986, 8.582, -8.003], [1.986, 2.868, -7.99], [0.001, 4.429, -8.028], [3.987, 4.389, -7.98], [-3.999, 4.386, -7.979], [0.021, 10.102, -7.974], [-4.002, 5.714, -6.003], [2.001, 7.021, -6.003], [8.004, 5.714, -6.003], [-2.001, 7.021, -6.003], [0.0, 5.714, -6.003], [6.003, 7.021, -6.003], [4.002, 5.714, -6.003], [-6.003, 7.021, -6.003], [-4.002, 4.406, -4.002], [2.001, 8.57, -4.002], [0.0, 10.119, -4.002], [-2.001, 8.57, -4.002], [0.0, 4.406, -4.002], [-2.001, 2.857, -4.002], [4.002, 4.406, -4.002], [2.001, 2.857, -4.002], [-4.002, 5.714, -2.001], [2.001, 7.021, -2.001], [8.004, 5.714, -2.001], [-2.001, 7.021, -2.001], [0.0, 5.714, -2.001], [6.003, 7.021, -2.001], [4.002, 5.714, -2.001], [-6.003, 7.021, -2.001], [-4.002, 4.406, 0.0], [2.001, 8.57, 0.0], [0.0, 10.119, 0.0], [-2.001, 8.57, 0.0], [0.0, 4.406, 0.0], [-2.001, 2.857, 0.0], [4.002, 4.406, 0.0], [2.001, 2.857, 0.0], [-4.002, 5.714, 2.001], [2.001, 7.021, 2.001], [8.004, 5.714, 2.001], [-2.001, 7.021, 2.001], [0.0, 5.714, 2.001], [6.003, 7.021, 2.001], [4.002, 5.714, 2.001], [-6.003, 7.021, 2.001], [-4.002, 4.406, 4.002], [2.001, 8.57, 4.002], [0.0, 10.119, 4.002], [-2.001, 8.57, 4.002], [0.0, 4.406, 4.002], [-2.001, 2.857, 4.002], [4.002, 4.406, 4.002], [2.001, 2.857, 4.002], [-4.002, 5.714, 6.003], [2.001, 7.021, 6.003], [8.004, 5.714, 6.003], [-2.001, 7.021, 6.003], [0.0, 5.714, 6.003], [6.003, 7.021, 6.003], [4.002, 5.714, 6.003], [-6.003, 7.021, 6.003], [0.014, 4.386, 7.972], [4.0, 4.383, 7.977], [-4.024, 4.387, 7.979], [-0.004, 10.141, 8.027], [1.979, 8.579, 7.991], [-1.993, 2.866, 8.003], [-1.996, 8.573, 8.011], [1.997, 2.807, 8.065], [4.069, 5.742, 9.915], [0.011, 5.733, 9.919], [-4.079, 5.667, 9.978], [2.026, 6.969, 9.932], [-2.068, 6.913, 9.933], [-0.034, 11.384, 10.09], [6.047, 7.053, 10.024], [-6.028, 7.025, 10.154], [-4.095, 4.284, 11.912], [-0.158, 9.81, 11.906], [4.143, 4.599, 11.938], [0.04, 4.536, 11.938], [-1.944, 2.945, 11.972], [1.93, 8.397, 11.976], [-2.238, 8.305, 11.995], [2.092, 3.036, 12.067], [4.558, 5.713, 14.105], [0.123, 5.326, 14.172], [-4.276, 4.61, 14.239], [-0.707, 9.918, 14.208], [-2.449, 7.176, 14.393], [1.886, 7.716, 14.464], [-6.999, 6.48, 14.462], [-1.758, 2.676, 14.51], [2.741, 3.306, 14.583], [-0.319, 7.481, 15.692], [4.1, 8.012, 15.699], [-4.794, 6.848, 15.717], [2.311, 5.544, 15.743], [-2.091, 4.919, 15.756], [6.776, 6.266, 15.751], [-3.006, 9.266, 15.754], [0.574, 2.94, 15.73], [1.496, 9.961, 15.766], [4.551, 5.85, 16.952], [0.113, 5.259, 16.951], [-0.766, 9.661, 16.953], [-4.3, 4.539, 16.956], [-7.011, 6.478, 16.995], [-2.548, 7.123, 17.01], [1.891, 7.747, 17.031], [-1.689, 2.698, 17.032], [2.794, 3.314, 17.042], [-0.332, 7.442, 18.307], [4.116, 8.063, 18.307], [-2.104, 4.906, 18.308], [-2.986, 9.345, 18.31], [6.78, 6.165, 18.311], [2.334, 5.527, 18.312], [1.456, 9.987, 18.307], [-4.777, 6.79, 18.308], [0.556, 2.994, 18.311], [-2.55, 7.123, 19.626], [-0.767, 9.659, 19.6], [-7.004, 6.488, 19.621], [0.112, 5.217, 19.599], [1.895, 7.755, 19.631], [-4.327, 4.576, 19.597], [2.786, 3.308, 19.62], [4.555, 5.848, 19.604], [-1.665, 2.677, 19.628], [-2.997, 9.341, 20.903], [6.784, 6.167, 20.9], [0.56, 2.994, 20.904], [-0.328, 7.437, 20.903], [1.45, 9.977, 20.904], [-4.776, 6.798, 20.901], [2.338, 5.535, 20.903], [4.117, 8.072, 20.904], [-2.109, 4.9, 20.904], [-2.552, 7.121, 22.246], [-0.775, 9.66, 22.245], [-7.001, 6.487, 22.244], [0.115, 5.215, 22.246], [1.895, 7.754, 22.246], [-4.332, 4.578, 22.245], [2.784, 3.31, 22.245], [4.561, 5.85, 22.244], [-1.663, 2.675, 22.245], [-2.106, 4.9, 23.522], [-0.323, 7.438, 23.548], [1.446, 9.978, 23.525], [0.556, 2.997, 23.55], [2.341, 5.532, 23.517], [4.121, 8.07, 23.55], [-4.774, 6.799, 23.529], [-3.004, 9.34, 23.541], [6.783, 6.167, 23.52]]}}, {"contact_face": "(110)", "contact_strains_percent": [2.1, 1.2], "area_angstrom2": 91.5, "formula": "Ga27In29Mo30P56Si60", "electron_barrier_eV": 0.55, "hole_barrier_eV": 1.18, "interface_energy_J_per_m2": 1.75, "rough_electron_barriers_at_the_semiconductors_upper_and_lower_faces_from_the_field_in_its_middle_eV": [0.62, 0.48], "k_mesh": [4, 2, 1], "largest_force_eV_per_angstrom": 0.059, "relaxation_settled": true, "thickest_mixed_layer_angstrom": 0.0, "contact_atoms": 90, "contact_atoms_over_3.6_angstrom_from_the_semiconductors": 60, "structure_from_the_learned_potential": {"lattice_angstrom": [[-8.004, 0.0, 0.0], [-4.002, -11.427, 0.0], [0.826, 0.216, 41.914]], "species": ["Si", "Si", "Si", "Si", "Si", "Si", "Si", "Si", "Si", "Mo", "Mo", "Mo", "Si", "Mo", "Mo", "Si", "Si", "Si", "Si", "Mo", "Si", "Si", "Mo", "Si", "Mo", "Mo", "Si", "Mo", "Si", "Si", "P", "P", "P", "P", "Ga", "In", "Ga", "Ga", "In", "In", "P", "In", "In", "P", "P", "P", "P", "P", "P", "P", "Ga", "Ga", "Ga", "Ga", "In", "In", "In", "In", "P", "P", "P", "P", "Ga", "P", "Ga", "P", "Ga", "P", "Ga", "P", "P", "In", "P", "In", "P", "In", "P", "In", "Ga", "P", "Ga", "P", "Ga", "P", "Ga", "P", "P", "In", "P", "In", "P", "In", "P", "In", "Ga", "P", "Ga", "P", "Ga", "P", "Ga", "P", "P", "In", "P", "In", "P", "In", "P", "In", "Ga", "P", "Ga", "P", "Ga", "P", "Ga", "P", "P", "P", "P", "P", "In", "In", "In", "In", "Ga", "Ga", "Ga", "P", "P", "Ga", "P", "P", "P", "In", "In", "In", "In", "P", "P", "P", "Mo", "Si", "Si", "Si", "Mo", "Si", "Si", "Mo", "Si", "Mo", "Mo", "Si", "Si", "Si", "Si", "Mo", "Mo", "Mo", "Si", "Mo", "Si", "Mo", "Si", "Si", "Si", "Si", "Si", "Si", "Si", "Si", "Si", "Si", "Si", "Si", "Si", "Mo", "Mo", "Mo", "Mo", "Mo", "Si", "Si", "Si", "Si", "Si", "Si", "Si", "Si", "Si", "Si", "Mo", "Mo", "Mo", "Mo", "Mo", "Si", "Si", "Si", "Si", "Si"], "cartesian_positions_angstrom": [[-7.504, -0.776, -18.587], [-2.219, -5.418, -18.554], [-7.495, -9.902, -18.549], [-6.185, -7.677, -18.531], [-2.211, -0.83, -18.53], [-3.488, -7.639, -18.505], [-10.182, -9.924, -18.499], [-7.519, -5.35, -18.478], [-3.531, -3.058, -18.484], [-4.825, -9.947, -18.55], [-4.875, -0.795, -18.542], [-8.836, -7.638, -18.53], [-6.218, -3.113, -18.458], [-8.872, -3.081, -18.522], [-4.863, -5.364, -18.469], [-1.652, -4.27, -16.436], [-8.188, -11.068, -16.429], [-5.473, -11.097, -16.367], [-4.116, -8.806, -16.343], [-6.789, -8.869, -16.338], [-8.095, -1.856, -16.344], [-8.126, -6.617, -16.295], [-10.857, -11.077, -16.318], [-5.514, -6.586, -16.312], [-2.85, -1.904, -16.309], [-2.852, -6.521, -16.272], [-5.487, -1.874, -16.265], [-6.966, -4.212, -16.244], [-4.238, -4.146, -16.076], [-9.444, -8.772, -15.956], [-9.101, -3.034, -14.636], [-5.604, -4.452, -14.182], [-9.783, -10.197, -14.097], [-6.138, -9.886, -14.068], [-4.097, -6.212, -13.965], [-9.27, -5.78, -13.914], [-4.062, -11.132, -13.927], [-3.766, -0.199, -13.933], [-5.922, -2.852, -12.189], [-1.819, -2.787, -12.031], [-7.875, -1.176, -12.032], [-10.071, -8.708, -11.965], [-6.147, -8.544, -11.96], [-8.153, -7.012, -11.965], [-3.897, -1.38, -11.915], [-4.055, -7.15, -11.841], [-6.043, -4.384, -10.111], [-2.001, -4.398, -10.068], [-5.989, -10.141, -9.99], [-9.952, -10.176, -9.944], [-4.038, -5.673, -9.984], [-8.035, -5.718, -9.984], [-7.962, -0.0, -9.961], [-3.95, -0.048, -9.933], [-6.014, -2.888, -8.036], [-2.001, -2.872, -8.011], [-5.987, -8.567, -7.998], [-9.989, -8.553, -7.991], [-3.992, -7.0, -8.009], [-7.987, -7.012, -8.001], [-8.007, -1.326, -7.999], [-4.006, -1.347, -7.969], [-8.004, -5.714, -6.003], [-10.005, -10.119, -6.003], [-4.002, -5.714, -6.003], [-6.003, -10.119, -6.003], [-4.002, 0.0, -6.003], [-6.003, -4.406, -6.003], [0.0, 0.0, -6.003], [-2.001, -4.406, -6.003], [-8.004, -7.021, -4.002], [-10.005, -8.57, -4.002], [-4.002, -7.021, -4.002], [-6.003, -8.57, -4.002], [-4.002, -1.308, -4.002], [-6.003, -2.857, -4.002], [-8.004, -1.308, -4.002], [-2.001, -2.857, -4.002], [-8.004, -5.714, -2.001], [-10.005, -10.119, -2.001], [-4.002, -5.714, -2.001], [-6.003, -10.119, -2.001], [-4.002, 0.0, -2.001], [-6.003, -4.406, -2.001], [0.0, 0.0, -2.001], [-2.001, -4.406, -2.001], [-8.004, -7.021, 0.0], [-10.005, -8.57, 0.0], [-4.002, -7.021, 0.0], [-6.003, -8.57, 0.0], [-4.002, -1.308, 0.0], [-6.003, -2.857, 0.0], [-8.004, -1.308, 0.0], [-2.001, -2.857, 0.0], [-8.004, -5.714, 2.001], [-10.005, -10.119, 2.001], [-4.002, -5.714, 2.001], [-6.003, -10.119, 2.001], [-4.002, 0.0, 2.001], [-6.003, -4.406, 2.001], [0.0, 0.0, 2.001], [-2.001, -4.406, 2.001], [-8.004, -7.021, 4.002], [-10.005, -8.57, 4.002], [-4.002, -7.021, 4.002], [-6.003, -8.57, 4.002], [-4.002, -1.308, 4.002], [-6.003, -2.857, 4.002], [-8.004, -1.308, 4.002], [-2.001, -2.857, 4.002], [-8.004, -5.714, 6.003], [-10.005, -10.119, 6.003], [-4.002, -5.714, 6.003], [-6.003, -10.119, 6.003], [-4.002, 0.0, 6.003], [-6.003, -4.406, 6.003], [0.0, 0.0, 6.003], [-2.001, -4.406, 6.003], [-8.01, -7.066, 7.976], [-8.011, -1.291, 8.025], [-4.001, -7.013, 8.022], [-4.006, -1.27, 8.029], [-2.008, -2.822, 7.968], [-6.006, -2.82, 7.971], [-5.995, -8.589, 8.016], [-10.022, -8.593, 8.012], [-8.028, 0.04, 9.99], [-8.017, -5.794, 9.982], [-3.991, -5.603, 9.958], [-6.066, -4.437, 9.909], [-1.933, -4.403, 9.934], [-4.023, -0.047, 10.107], [-6.006, -10.146, 10.054], [-10.042, -10.159, 10.045], [-8.016, -7.224, 11.864], [-10.223, -8.478, 11.931], [-5.814, -8.477, 11.96], [-1.85, -2.93, 11.961], [-6.104, -3.072, 11.986], [-4.009, -1.408, 12.023], [-3.998, -6.558, 12.094], [-8.045, -0.523, 12.743], [-8.003, -2.853, 14.277], [-6.694, -5.127, 14.366], [-9.324, -9.769, 14.364], [-9.367, -5.193, 14.379], [-4.025, -5.213, 14.4], [-6.728, -9.68, 14.405], [-6.504, -0.613, 14.385], [-8.028, -7.384, 14.42], [-1.564, -0.465, 14.417], [-4.066, -9.688, 14.414], [-4.032, -0.622, 14.456], [-5.295, -2.919, 14.514], [-2.714, -2.911, 14.511], [-5.366, -7.417, 14.528], [-2.686, -7.428, 14.529], [-10.023, -10.868, 16.616], [-2.016, -1.726, 16.624], [-6.032, -4.012, 16.634], [-8.674, -3.98, 16.576], [-6.044, -8.587, 16.65], [-7.387, -1.738, 16.581], [-10.022, -6.284, 16.658], [-4.662, -10.838, 16.6], [-7.368, -6.297, 16.63], [-8.685, -8.561, 16.625], [-3.375, -8.615, 16.641], [-4.672, -6.258, 16.654], [-7.366, -10.865, 16.662], [-3.36, -4.039, 16.671], [-4.684, -1.701, 16.671], [-6.685, -0.564, 18.875], [-2.676, -2.842, 18.897], [-10.679, -7.417, 18.893], [-6.686, -5.133, 18.91], [-6.68, -9.699, 18.9], [-8.029, -2.868, 18.875], [-4.03, -5.15, 18.9], [-4.026, -9.726, 18.879], [-8.028, -7.435, 18.895], [-4.025, -0.587, 18.887], [-9.372, -9.739, 18.883], [-1.364, -0.597, 18.885], [-9.365, -5.164, 18.893], [-5.378, -2.887, 18.903], [-5.371, -7.446, 18.903], [-4.678, -10.846, 21.132], [-4.69, -1.711, 21.144], [-4.679, -6.262, 21.165], [-8.684, -3.989, 21.134], [-8.679, -8.56, 21.135], [-2.03, -1.729, 21.144], [-6.029, -4.011, 21.155], [-6.021, -8.583, 21.136], [-10.039, -6.294, 21.142], [-10.027, -10.868, 21.123], [-3.364, -8.596, 21.135], [-7.376, -10.883, 21.136], [-3.375, -4.025, 21.162], [-7.378, -1.748, 21.118], [-7.374, -6.314, 21.164]]}, "structure_relaxed_in_r2scan": {"lattice_angstrom": [[-8.004, 0.0, 0.0], [-4.002, -11.427, 0.0], [0.864, 0.32, 41.913]], "species": ["Si", "Si", "Si", "Si", "Si", "Si", "Si", "Si", "Si", "Mo", "Mo", "Mo", "Si", "Mo", "Mo", "Si", "Si", "Si", "Si", "Mo", "Si", "Si", "Mo", "Si", "Mo", "Mo", "Si", "Mo", "Si", "Si", "P", "P", "P", "P", "Ga", "In", "Ga", "Ga", "In", "In", "P", "In", "In", "P", "P", "P", "P", "P", "P", "P", "Ga", "Ga", "Ga", "Ga", "In", "In", "In", "In", "P", "P", "P", "P", "Ga", "P", "Ga", "P", "Ga", "P", "Ga", "P", "P", "In", "P", "In", "P", "In", "P", "In", "Ga", "P", "Ga", "P", "Ga", "P", "Ga", "P", "P", "In", "P", "In", "P", "In", "P", "In", "Ga", "P", "Ga", "P", "Ga", "P", "Ga", "P", "P", "In", "P", "In", "P", "In", "P", "In", "Ga", "P", "Ga", "P", "Ga", "P", "Ga", "P", "P", "P", "P", "P", "In", "In", "In", "In", "Ga", "Ga", "Ga", "P", "P", "Ga", "P", "P", "P", "In", "In", "In", "In", "P", "P", "P", "Mo", "Si", "Si", "Si", "Mo", "Si", "Si", "Mo", "Si", "Mo", "Mo", "Si", "Si", "Si", "Si", "Mo", "Mo", "Mo", "Si", "Mo", "Si", "Mo", "Si", "Si", "Si", "Si", "Si", "Si", "Si", "Si", "Si", "Si", "Si", "Si", "Si", "Mo", "Mo", "Mo", "Mo", "Mo", "Si", "Si", "Si", "Si", "Si", "Si", "Si", "Si", "Si", "Si", "Mo", "Mo", "Mo", "Mo", "Mo", "Si", "Si", "Si", "Si", "Si"], "cartesian_positions_angstrom": [[-7.545, -0.825, -18.569], [-2.257, -5.461, -18.537], [-7.517, -9.944, -18.546], [-6.199, -7.72, -18.525], [-2.247, -0.866, -18.515], [-3.516, -7.687, -18.516], [-10.218, -9.977, -18.487], [-7.55, -5.382, -18.476], [-3.576, -3.086, -18.48], [-4.85, -9.997, -18.562], [-4.918, -0.837, -18.536], [-8.871, -7.687, -18.51], [-6.256, -3.154, -18.461], [-8.904, -3.112, -18.503], [-4.891, -5.399, -18.469], [-1.722, -4.293, -16.423], [-8.227, -11.102, -16.434], [-5.502, -11.124, -16.352], [-4.138, -8.869, -16.355], [-6.786, -8.905, -16.367], [-8.157, -1.891, -16.313], [-8.075, -6.665, -16.297], [-10.886, -11.127, -16.297], [-5.507, -6.65, -16.275], [-2.9, -1.93, -16.293], [-2.892, -6.558, -16.278], [-5.557, -1.93, -16.254], [-7.032, -4.287, -16.215], [-4.298, -4.184, -16.12], [-9.47, -8.772, -15.997], [-9.138, -3.083, -14.587], [-5.568, -4.481, -14.178], [-9.713, -10.165, -14.176], [-6.078, -9.856, -14.066], [-4.068, -6.248, -13.975], [-9.131, -5.828, -14.037], [-4.018, -11.079, -13.905], [-3.639, -0.222, -13.975], [-5.93, -2.857, -12.213], [-1.808, -2.693, -12.006], [-7.84, -1.136, -12.003], [-10.076, -8.734, -12.005], [-6.148, -8.52, -11.966], [-8.17, -6.999, -11.976], [-3.921, -1.346, -11.929], [-4.032, -7.153, -11.827], [-6.037, -4.378, -10.12], [-1.998, -4.365, -10.089], [-5.973, -10.121, -9.991], [-9.925, -10.153, -9.942], [-4.024, -5.668, -9.992], [-8.041, -5.697, -9.997], [-7.935, 0.024, -9.946], [-3.933, -0.034, -9.937], [-6.01, -2.889, -8.047], [-1.994, -2.865, -8.02], [-5.984, -8.559, -8.003], [-9.981, -8.541, -7.995], [-3.986, -6.992, -8.002], [-7.983, -6.999, -8.002], [-7.997, -1.318, -7.988], [-4.002, -1.343, -7.969], [-8.004, -5.714, -6.003], [-10.005, -10.119, -6.003], [-4.002, -5.714, -6.003], [-6.003, -10.119, -6.003], [-4.002, 0.0, -6.003], [-6.003, -4.406, -6.003], [0.0, 0.0, -6.003], [-2.001, -4.406, -6.003], [-8.004, -7.021, -4.002], [-10.005, -8.57, -4.002], [-4.002, -7.021, -4.002], [-6.003, -8.57, -4.002], [-4.002, -1.308, -4.002], [-6.003, -2.857, -4.002], [-8.004, -1.308, -4.002], [-2.001, -2.857, -4.002], [-8.004, -5.714, -2.001], [-10.005, -10.119, -2.001], [-4.002, -5.714, -2.001], [-6.003, -10.119, -2.001], [-4.002, 0.0, -2.001], [-6.003, -4.406, -2.001], [0.0, 0.0, -2.001], [-2.001, -4.406, -2.001], [-8.004, -7.021, 0.0], [-10.005, -8.57, 0.0], [-4.002, -7.021, 0.0], [-6.003, -8.57, 0.0], [-4.002, -1.308, 0.0], [-6.003, -2.857, 0.0], [-8.004, -1.308, 0.0], [-2.001, -2.857, 0.0], [-8.004, -5.714, 2.001], [-10.005, -10.119, 2.001], [-4.002, -5.714, 2.001], [-6.003, -10.119, 2.001], [-4.002, 0.0, 2.001], [-6.003, -4.406, 2.001], [0.0, 0.0, 2.001], [-2.001, -4.406, 2.001], [-8.004, -7.021, 4.002], [-10.005, -8.57, 4.002], [-4.002, -7.021, 4.002], [-6.003, -8.57, 4.002], [-4.002, -1.308, 4.002], [-6.003, -2.857, 4.002], [-8.004, -1.308, 4.002], [-2.001, -2.857, 4.002], [-8.004, -5.714, 6.003], [-10.005, -10.119, 6.003], [-4.002, -5.714, 6.003], [-6.003, -10.119, 6.003], [-4.002, 0.0, 6.003], [-6.003, -4.406, 6.003], [0.0, 0.0, 6.003], [-2.001, -4.406, 6.003], [-8.009, -7.07, 7.98], [-8.013, -1.358, 7.982], [-3.999, -7.029, 8.01], [-4.009, -1.294, 8.026], [-2.025, -2.858, 7.994], [-5.994, -2.861, 8.01], [-5.999, -8.59, 8.022], [-10.016, -8.593, 8.016], [-8.03, 0.042, 9.876], [-8.028, -5.883, 10.05], [-3.988, -5.639, 9.97], [-6.073, -4.5, 9.935], [-1.929, -4.453, 9.944], [-4.022, -0.089, 10.118], [-5.999, -10.175, 10.024], [-10.05, -10.195, 10.006], [-8.057, -7.372, 11.874], [-10.326, -8.632, 11.987], [-5.785, -8.565, 11.993], [-1.832, -3.006, 11.982], [-6.059, -3.226, 12.056], [-4.002, -1.443, 12.053], [-4.014, -6.522, 12.151], [-8.04, -0.456, 12.771], [-8.007, -2.775, 14.287], [-6.71, -5.078, 14.37], [-9.313, -9.724, 14.363], [-9.362, -5.136, 14.376], [-4.035, -5.11, 14.404], [-6.754, -9.621, 14.4], [-6.489, -0.554, 14.401], [-8.054, -7.322, 14.489], [-1.571, -0.406, 14.426], [-4.072, -9.68, 14.366], [-4.022, -0.556, 14.492], [-5.279, -2.83, 14.512], [-2.722, -2.802, 14.51], [-5.391, -7.354, 14.47], [-2.676, -7.33, 14.471], [-10.029, -10.799, 16.625], [-1.996, -1.661, 16.644], [-6.035, -3.942, 16.63], [-8.679, -3.917, 16.584], [-6.033, -8.522, 16.646], [-7.39, -1.677, 16.583], [-10.035, -6.212, 16.665], [-4.662, -10.781, 16.593], [-7.374, -6.232, 16.631], [-8.702, -8.501, 16.625], [-3.384, -8.547, 16.608], [-4.674, -6.195, 16.624], [-7.363, -10.801, 16.659], [-3.353, -3.976, 16.662], [-4.675, -1.636, 16.674], [-6.682, -0.5, 18.881], [-2.678, -2.786, 18.903], [-10.683, -7.357, 18.886], [-6.684, -5.072, 18.908], [-6.676, -9.635, 18.891], [-8.022, -2.807, 18.887], [-4.036, -5.084, 18.9], [-4.024, -9.66, 18.882], [-8.025, -7.371, 18.896], [-4.022, -0.524, 18.887], [-9.372, -9.678, 18.885], [-1.364, -0.54, 18.89], [-9.366, -5.106, 18.894], [-5.381, -2.828, 18.899], [-5.369, -7.387, 18.89], [-4.675, -10.787, 21.123], [-4.687, -1.651, 21.142], [-4.677, -6.205, 21.16], [-8.684, -3.926, 21.146], [-8.674, -8.505, 21.136], [-2.029, -1.667, 21.147], [-6.031, -3.948, 21.162], [-6.018, -8.518, 21.138], [-10.034, -6.232, 21.146], [-10.018, -10.808, 21.128], [-3.361, -8.541, 21.127], [-7.373, -10.825, 21.135], [-3.376, -3.971, 21.16], [-7.379, -1.687, 21.132], [-7.368, -6.256, 21.17]]}}, {"contact_face": "(110)", "contact_strains_percent": [2.4, 0.9], "area_angstrom2": 91.5, "formula": "Ga28In28Mo30P56Si60", "electron_barrier_eV": 0.57, "hole_barrier_eV": 1.16, "interface_energy_J_per_m2": 1.71, "k_mesh": [4, 2, 1], "largest_force_eV_per_angstrom": 0.075, "relaxation_settled": true, "thickest_mixed_layer_angstrom": 0.0, "contact_atoms": 90, "contact_atoms_over_3.6_angstrom_from_the_semiconductors": 60, "structure_from_the_learned_potential": {"lattice_angstrom": [[-8.004, 0.0, 0.0], [-4.002, -11.427, 0.0], [3.119, -1.691, 41.844]], "species": ["Si", "Si", "Si", "Si", "Si", "Si", "Si", "Si", "Si", "Mo", "Si", "Mo", "Mo", "Mo", "Mo", "Si", "Si", "Mo", "Si", "Mo", "Si", "Si", "Si", "Mo", "Si", "Mo", "Si", "Mo", "Si", "Si", "P", "P", "P", "Ga", "P", "Ga", "Ga", "Ga", "In", "In", "P", "In", "P", "P", "P", "In", "P", "P", "P", "Ga", "P", "Ga", "Ga", "Ga", "In", "In", "In", "In", "P", "P", "P", "P", "Ga", "P", "Ga", "P", "Ga", "P", "Ga", "P", "P", "In", "P", "In", "P", "In", "P", "In", "Ga", "P", "Ga", "P", "Ga", "P", "Ga", "P", "P", "In", "P", "In", "P", "In", "P", "In", "Ga", "P", "Ga", "P", "Ga", "P", "Ga", "P", "P", "In", "P", "In", "P", "In", "P", "In", "Ga", "P", "Ga", "P", "Ga", "P", "Ga", "P", "P", "P", "P", "P", "In", "In", "In", "In", "P", "Ga", "Ga", "P", "Ga", "P", "Ga", "P", "In", "In", "In", "In", "P", "P", "P", "P", "Si", "Mo", "Si", "Si", "Mo", "Si", "Si", "Si", "Mo", "Mo", "Mo", "Si", "Si", "Si", "Si", "Mo", "Mo", "Mo", "Si", "Si", "Mo", "Si", "Si", "Si", "Si", "Mo", "Si", "Si", "Si", "Si", "Mo", "Mo", "Mo", "Mo", "Mo", "Si", "Si", "Si", "Si", "Si", "Si", "Si", "Si", "Si", "Si", "Mo", "Mo", "Mo", "Mo", "Mo", "Si", "Si", "Si", "Si", "Si", "Si", "Si", "Si", "Si", "Si"], "cartesian_positions_angstrom": [[-4.078, -9.559, -18.549], [-9.472, -9.558, -18.544], [-4.092, -4.984, -18.512], [-9.484, -4.986, -18.52], [-1.464, -0.437, -18.49], [-4.051, -0.429, -18.466], [-8.084, -7.272, -18.456], [-5.465, -7.27, -18.444], [-8.089, -2.708, -18.422], [-6.769, -4.984, -18.496], [-5.464, -2.703, -18.435], [-2.781, -7.274, -18.502], [-6.785, -0.433, -18.484], [-2.762, -2.704, -18.483], [-6.745, -9.561, -18.471], [-8.145, -5.0, -16.392], [-8.18, -9.501, -16.368], [-10.717, -9.582, -16.342], [-8.17, -0.41, -16.32], [-2.785, -5.012, -16.325], [-5.411, -0.438, -16.323], [-5.286, -9.525, -16.302], [-5.416, -5.013, -16.285], [-6.824, -7.266, -16.249], [-4.036, -2.687, -16.248], [-2.807, -0.371, -16.236], [-9.498, -7.289, -16.229], [-6.729, -2.715, -16.163], [-4.035, -7.304, -16.161], [-1.488, -2.715, -15.945], [-6.661, -9.448, -14.543], [-1.721, -4.324, -14.106], [-6.042, -4.092, -14.019], [-7.215, -0.901, -14.044], [-10.154, -10.231, -13.991], [-3.966, -5.393, -13.955], [-7.695, -5.801, -13.944], [-4.102, -0.086, -13.936], [-6.014, -8.516, -12.107], [-10.053, -8.562, -12.096], [-4.015, -6.936, -12.13], [-2.037, -2.882, -11.999], [-8.036, -7.025, -11.951], [-8.012, -1.407, -11.903], [-3.969, -1.273, -11.896], [-5.949, -2.858, -11.809], [-5.958, -10.082, -10.092], [-9.995, -10.08, -10.038], [-2.022, -4.443, -10.008], [-7.971, 0.026, -10.002], [-5.99, -4.482, -9.922], [-4.0, -5.767, -10.003], [-3.977, 0.066, -9.96], [-8.024, -5.736, -9.954], [-5.993, -8.579, -8.018], [-2.001, -2.86, -8.008], [-10.003, -8.579, -7.996], [-5.996, -2.839, -7.98], [-8.006, -1.297, -8.018], [-3.989, -1.287, -8.006], [-3.993, -7.041, -8.004], [-8.002, -7.041, -7.982], [-8.004, -5.714, -6.003], [-10.005, -10.119, -6.003], [-4.002, -5.714, -6.003], [-6.003, -10.119, -6.003], [-4.002, 0.0, -6.003], [-6.003, -4.406, -6.003], [0.0, 0.0, -6.003], [-2.001, -4.406, -6.003], [-8.004, -7.021, -4.002], [-10.005, -8.57, -4.002], [-4.002, -7.021, -4.002], [-6.003, -8.57, -4.002], [-4.002, -1.308, -4.002], [-6.003, -2.857, -4.002], [-8.004, -1.308, -4.002], [-2.001, -2.857, -4.002], [-8.004, -5.714, -2.001], [-10.005, -10.119, -2.001], [-4.002, -5.714, -2.001], [-6.003, -10.119, -2.001], [-4.002, 0.0, -2.001], [-6.003, -4.406, -2.001], [0.0, 0.0, -2.001], [-2.001, -4.406, -2.001], [-8.004, -7.021, 0.0], [-10.005, -8.57, 0.0], [-4.002, -7.021, 0.0], [-6.003, -8.57, 0.0], [-4.002, -1.308, 0.0], [-6.003, -2.857, 0.0], [-8.004, -1.308, 0.0], [-2.001, -2.857, 0.0], [-8.004, -5.714, 2.001], [-10.005, -10.119, 2.001], [-4.002, -5.714, 2.001], [-6.003, -10.119, 2.001], [-4.002, 0.0, 2.001], [-6.003, -4.406, 2.001], [0.0, 0.0, 2.001], [-2.001, -4.406, 2.001], [-8.004, -7.021, 4.002], [-10.005, -8.57, 4.002], [-4.002, -7.021, 4.002], [-6.003, -8.57, 4.002], [-4.002, -1.308, 4.002], [-6.003, -2.857, 4.002], [-8.004, -1.308, 4.002], [-2.001, -2.857, 4.002], [-8.004, -5.714, 6.003], [-10.005, -10.119, 6.003], [-4.002, -5.714, 6.003], [-6.003, -10.119, 6.003], [-4.002, 0.0, 6.003], [-6.003, -4.406, 6.003], [0.0, 0.0, 6.003], [-2.001, -4.406, 6.003], [-3.983, -1.388, 7.968], [-7.997, -1.332, 7.993], [-4.011, -6.97, 8.035], [-8.046, -6.952, 8.075], [-6.037, -8.489, 7.946], [-10.024, -8.524, 7.959], [-6.004, -2.893, 8.015], [-1.973, -2.911, 8.03], [-6.071, -10.151, 9.834], [-4.011, -0.076, 9.927], [-8.022, 0.066, 9.917], [-9.959, -10.181, 9.856], [-7.995, -5.622, 10.082], [-5.967, -4.43, 10.056], [-3.955, -5.771, 10.134], [-2.015, -4.342, 10.171], [-9.677, -8.754, 11.893], [-5.93, -8.786, 11.913], [-2.224, -2.492, 11.943], [-6.57, -2.89, 11.963], [-3.819, -7.235, 11.972], [-8.194, -0.903, 12.025], [-4.524, -1.185, 12.08], [-7.715, -6.455, 12.602], [-4.97, 0.15, 14.024], [-7.687, -8.908, 14.237], [-2.367, -4.41, 14.332], [-4.915, -4.399, 14.346], [-7.693, 0.12, 14.368], [-2.36, 0.193, 14.386], [-9.116, -6.618, 14.413], [-6.215, -6.614, 14.42], [-7.62, -4.381, 14.4], [-3.629, -2.117, 14.426], [-3.674, -6.68, 14.441], [-4.959, -9.0, 14.436], [-10.371, -9.023, 14.454], [-0.977, -2.145, 14.496], [-6.285, -2.108, 14.56], [-7.665, -6.693, 16.558], [-3.654, 0.191, 16.592], [-3.64, -4.391, 16.631], [-6.372, -8.971, 16.562], [-8.954, -8.976, 16.56], [-3.657, -8.975, 16.628], [-6.335, -4.392, 16.581], [-6.326, 0.174, 16.575], [-8.96, -4.39, 16.586], [-0.967, 0.174, 16.585], [-7.648, -2.103, 16.651], [-2.34, -2.1, 16.637], [-4.929, -2.105, 16.646], [-4.958, -6.678, 16.647], [-10.352, -6.68, 16.65], [-3.649, -2.109, 18.871], [-7.652, 0.176, 18.851], [-7.659, -8.964, 18.843], [-3.654, -6.686, 18.866], [-7.651, -4.402, 18.858], [-0.958, -2.109, 18.877], [-4.964, 0.179, 18.845], [-4.97, -8.97, 18.863], [-8.959, -6.681, 18.852], [-4.96, -4.397, 18.871], [-6.339, -2.109, 18.877], [-2.35, 0.181, 18.832], [-10.342, -8.968, 18.861], [-6.35, -6.68, 18.854], [-2.334, -4.396, 18.876], [-3.651, -4.396, 21.125], [-7.653, -2.108, 21.115], [-3.649, 0.17, 21.092], [-3.655, -8.968, 21.111], [-7.656, -6.685, 21.096], [-8.955, -4.397, 21.13], [-4.959, -2.117, 21.112], [-0.954, 0.178, 21.091], [-8.97, -8.966, 21.102], [-4.959, -6.681, 21.109], [-6.339, -4.398, 21.115], [-2.335, -2.116, 21.115], [-6.349, 0.178, 21.091], [-6.346, -8.964, 21.102], [-10.348, -6.678, 21.104]]}, "structure_relaxed_in_r2scan": {"lattice_angstrom": [[-8.004, 0.0, 0.0], [-4.002, -11.427, 0.0], [3.138, -1.657, 41.847]], "species": ["Si", "Si", "Si", "Si", "Si", "Si", "Si", "Si", "Si", "Mo", "Si", "Mo", "Mo", "Mo", "Mo", "Si", "Si", "Mo", "Si", "Mo", "Si", "Si", "Si", "Mo", "Si", "Mo", "Si", "Mo", "Si", "Si", "P", "P", "P", "Ga", "P", "Ga", "Ga", "Ga", "In", "In", "P", "In", "P", "P", "P", "In", "P", "P", "P", "Ga", "P", "Ga", "Ga", "Ga", "In", "In", "In", "In", "P", "P", "P", "P", "Ga", "P", "Ga", "P", "Ga", "P", "Ga", "P", "P", "In", "P", "In", "P", "In", "P", "In", "Ga", "P", "Ga", "P", "Ga", "P", "Ga", "P", "P", "In", "P", "In", "P", "In", "P", "In", "Ga", "P", "Ga", "P", "Ga", "P", "Ga", "P", "P", "In", "P", "In", "P", "In", "P", "In", "Ga", "P", "Ga", "P", "Ga", "P", "Ga", "P", "P", "P", "P", "P", "In", "In", "In", "In", "P", "Ga", "Ga", "P", "Ga", "P", "Ga", "P", "In", "In", "In", "In", "P", "P", "P", "P", "Si", "Mo", "Si", "Si", "Mo", "Si", "Si", "Si", "Mo", "Mo", "Mo", "Si", "Si", "Si", "Si", "Mo", "Mo", "Mo", "Si", "Si", "Mo", "Si", "Si", "Si", "Si", "Mo", "Si", "Si", "Si", "Si", "Mo", "Mo", "Mo", "Mo", "Mo", "Si", "Si", "Si", "Si", "Si", "Si", "Si", "Si", "Si", "Si", "Mo", "Mo", "Mo", "Mo", "Mo", "Si", "Si", "Si", "Si", "Si", "Si", "Si", "Si", "Si", "Si"], "cartesian_positions_angstrom": [[-4.086, -9.571, -18.546], [-9.477, -9.566, -18.532], [-4.103, -5.007, -18.509], [-9.489, -5.008, -18.509], [-1.466, -0.449, -18.486], [-4.066, -0.435, -18.45], [-8.097, -7.274, -18.457], [-5.472, -7.272, -18.453], [-8.085, -2.727, -18.413], [-6.776, -4.98, -18.504], [-5.47, -2.703, -18.434], [-2.796, -7.284, -18.513], [-6.787, -0.442, -18.481], [-2.759, -2.728, -18.458], [-6.759, -9.575, -18.463], [-8.158, -5.011, -16.374], [-8.206, -9.501, -16.351], [-10.743, -9.593, -16.365], [-8.155, -0.411, -16.325], [-2.806, -5.057, -16.3], [-5.41, -0.422, -16.278], [-5.294, -9.495, -16.304], [-5.438, -5.057, -16.261], [-6.838, -7.252, -16.272], [-4.052, -2.698, -16.247], [-2.807, -0.396, -16.235], [-9.506, -7.292, -16.242], [-6.718, -2.698, -16.176], [-4.049, -7.302, -16.206], [-1.48, -2.638, -15.974], [-6.693, -9.513, -14.554], [-1.589, -4.187, -14.263], [-5.992, -3.993, -13.997], [-7.217, -0.941, -14.012], [-10.169, -10.283, -14.014], [-3.903, -5.233, -13.933], [-7.496, -5.803, -13.998], [-4.076, -0.172, -13.943], [-6.027, -8.503, -12.155], [-10.053, -8.567, -12.15], [-4.006, -6.906, -12.152], [-2.086, -2.969, -12.036], [-8.048, -6.99, -12.004], [-8.08, -1.44, -11.884], [-3.978, -1.301, -11.878], [-5.985, -2.834, -11.76], [-5.969, -10.06, -10.11], [-10.002, -10.072, -10.064], [-2.027, -4.462, -9.998], [-7.987, 0.03, -10.018], [-5.995, -4.493, -9.914], [-4.0, -5.791, -10.008], [-3.977, 0.073, -9.968], [-8.026, -5.753, -9.976], [-5.999, -8.584, -8.03], [-2.003, -2.86, -8.024], [-10.008, -8.59, -8.014], [-6.001, -2.837, -7.988], [-8.011, -1.291, -8.015], [-3.992, -1.284, -8.002], [-3.999, -7.05, -7.99], [-8.008, -7.047, -7.981], [-8.004, -5.714, -6.003], [-10.005, -10.119, -6.003], [-4.002, -5.714, -6.003], [-6.003, -10.119, -6.003], [-4.002, 0.0, -6.003], [-6.003, -4.406, -6.003], [0.0, 0.0, -6.003], [-2.001, -4.406, -6.003], [-8.004, -7.021, -4.002], [-10.005, -8.57, -4.002], [-4.002, -7.021, -4.002], [-6.003, -8.57, -4.002], [-4.002, -1.308, -4.002], [-6.003, -2.857, -4.002], [-8.004, -1.308, -4.002], [-2.001, -2.857, -4.002], [-8.004, -5.714, -2.001], [-10.005, -10.119, -2.001], [-4.002, -5.714, -2.001], [-6.003, -10.119, -2.001], [-4.002, 0.0, -2.001], [-6.003, -4.406, -2.001], [0.0, 0.0, -2.001], [-2.001, -4.406, -2.001], [-8.004, -7.021, 0.0], [-10.005, -8.57, 0.0], [-4.002, -7.021, 0.0], [-6.003, -8.57, 0.0], [-4.002, -1.308, 0.0], [-6.003, -2.857, 0.0], [-8.004, -1.308, 0.0], [-2.001, -2.857, 0.0], [-8.004, -5.714, 2.001], [-10.005, -10.119, 2.001], [-4.002, -5.714, 2.001], [-6.003, -10.119, 2.001], [-4.002, 0.0, 2.001], [-6.003, -4.406, 2.001], [0.0, 0.0, 2.001], [-2.001, -4.406, 2.001], [-8.004, -7.021, 4.002], [-10.005, -8.57, 4.002], [-4.002, -7.021, 4.002], [-6.003, -8.57, 4.002], [-4.002, -1.308, 4.002], [-6.003, -2.857, 4.002], [-8.004, -1.308, 4.002], [-2.001, -2.857, 4.002], [-8.004, -5.714, 6.003], [-10.005, -10.119, 6.003], [-4.002, -5.714, 6.003], [-6.003, -10.119, 6.003], [-4.002, 0.0, 6.003], [-6.003, -4.406, 6.003], [0.0, 0.0, 6.003], [-2.001, -4.406, 6.003], [-3.989, -1.41, 7.96], [-8.008, -1.356, 7.968], [-4.011, -6.975, 8.036], [-8.049, -6.956, 8.068], [-6.042, -8.486, 7.953], [-10.025, -8.532, 7.98], [-6.012, -2.908, 8.032], [-1.98, -2.935, 8.048], [-6.111, -10.18, 9.808], [-4.036, -0.147, 9.959], [-8.064, 0.045, 9.886], [-9.98, -10.23, 9.844], [-7.974, -5.635, 10.1], [-5.956, -4.418, 10.084], [-3.948, -5.795, 10.164], [-2.014, -4.349, 10.193], [-9.647, -8.872, 11.9], [-5.917, -8.891, 11.913], [-2.298, -2.45, 11.921], [-6.719, -2.911, 11.981], [-3.789, -7.284, 11.991], [-8.264, -0.87, 12.011], [-4.649, -1.179, 12.165], [-7.694, -6.432, 12.634], [-4.958, 0.2, 14.042], [-7.678, -8.91, 14.204], [-2.35, -4.362, 14.364], [-4.898, -4.343, 14.362], [-7.681, 0.177, 14.386], [-2.342, 0.212, 14.35], [-9.115, -6.559, 14.41], [-6.182, -6.538, 14.407], [-7.607, -4.327, 14.415], [-3.605, -2.112, 14.418], [-3.656, -6.642, 14.471], [-4.925, -8.953, 14.412], [-10.391, -8.962, 14.436], [-0.941, -2.101, 14.45], [-6.275, -2.074, 14.542], [-7.648, -6.675, 16.543], [-3.642, 0.207, 16.579], [-3.621, -4.359, 16.643], [-6.352, -8.948, 16.546], [-8.946, -8.958, 16.55], [-3.645, -8.945, 16.625], [-6.318, -4.356, 16.584], [-6.324, 0.195, 16.565], [-8.948, -4.348, 16.594], [-0.947, 0.205, 16.57], [-7.633, -2.075, 16.664], [-2.31, -2.084, 16.626], [-4.918, -2.087, 16.631], [-4.946, -6.645, 16.642], [-10.341, -6.648, 16.647], [-3.633, -2.078, 18.872], [-7.64, 0.207, 18.858], [-7.641, -8.933, 18.834], [-3.64, -6.659, 18.867], [-7.636, -4.385, 18.864], [-0.943, -2.082, 18.878], [-4.948, 0.201, 18.845], [-4.958, -8.945, 18.859], [-8.946, -6.657, 18.854], [-4.946, -4.368, 18.872], [-6.327, -2.083, 18.873], [-2.332, 0.2, 18.824], [-10.332, -8.944, 18.85], [-6.335, -6.655, 18.854], [-2.319, -4.37, 18.882], [-3.634, -4.365, 21.118], [-7.641, -2.087, 21.125], [-3.635, 0.2, 21.092], [-3.644, -8.946, 21.112], [-7.645, -6.66, 21.104], [-8.945, -4.377, 21.138], [-4.943, -2.092, 21.119], [-0.943, 0.203, 21.095], [-8.961, -8.945, 21.094], [-4.946, -6.652, 21.115], [-6.326, -4.374, 21.119], [-2.324, -2.092, 21.112], [-6.337, 0.202, 21.094], [-6.333, -8.943, 21.1], [-10.337, -6.655, 21.103]]}}], "notes_on_the_results": {"notes": ["the search could add or remove atoms at the chemical potentials given, as if from a reservoir, and the interface energy includes what that gained; had the two crystals been their only source, with pure elements left over or the alloy's proportions shifted, the same cells would give 1.92 J/m², or less if those elements reacted in turn"]}, "run_times": ["structure search with the learned potential PET-MAD, 6 runs (202 to 262 atoms): 662 to 1,061 s each on 16 vCPUs (AMD EPYC, Intel Xeon).", "r²SCAN relaxation in our DFT code, 3 runs (202 to 212 atoms): 407 to 458 s each on 16 vCPUs (AMD EPYC).", "r²SCAN single point in our DFT code (212 atoms): 789 s on 60 vCPUs (AMD EPYC).", "r²SCAN single point in our DFT code, 2 runs (202 atoms): 202 to 256 s each on 16 vCPUs (AMD EPYC)."]}